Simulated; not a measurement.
{"formula": "Ni2MnTe3", "space_group": "P2_1/m", "property": "band gap", "method": {"name": "HSE06, without phonons or spin–orbit coupling", "program": "dft", "known_error": "In our tests HSE06 left no gap in two magnets that are measured to have one of about 1 eV or more."}, "notes": ["The calculation keeps the crystal's symmetry, so it could miss a gap that needs orbitals or charges to order, or atoms to pair.", "The remaining notes are on the crystal's structure and ground state.", "r²SCAN+rVV10 can give a metal moments that are too large, or that the real one lacks, and can choose the wrong order."], "caution": "The crystal's structure or ground state is in some doubt; see the notes after the results.", "values": {"band_gap_eV": 0.0}, "structure": {"cell": {"a": 7.312, "b": 3.778, "c": 9.917, "beta": 105.44}, "sites": [["Ni", "2e", 0.0424, 0.25, 0.4264], ["Ni", "2e", 0.5994, 0.25, 0.0917], ["Mn", "2e", 0.203, 0.25, 0.7026], ["Te", "2e", 0.5765, 0.25, 0.8357], ["Te", "2e", 0.7296, 0.25, 0.5002], ["Te", "2e", 0.9558, 0.25, 0.1647]], "relaxed_in": "r²SCAN+rVV10", "starting_structure": "a calculated one from the Open Quantum Materials Database"}, "ground_state": {"method": "r²SCAN+rVV10", "program": "dft", "energy_above_hull_meV_per_atom": 49, "band_gap_eV": 0.0, "band_gap_with_spin_orbit_eV": 0.0, "magnetic_order": "ferrimagnetic", "kind_of_order_is_decided_in_this_method": false}, "notes_on_the_results": {"notes": ["Neither spin has a gap at the Fermi level in HSE06.", "The remaining notes are on the crystal's structure and ground state.", "The magnetic order is undecided, since the lowest states are too close to rank with confidence."]}, "run_times": {"this_property": ["HSE06 single point with band energies (12 atoms, 70 k-points, bands at 10 k-points, spin-polarised): 29 min on 16 vCPUs (AMD EPYC).", "HSE06 single point with band energies (12 atoms, 70 k-points, bands at 10 k-points, spin-polarised): 23 min on 32 vCPUs (AMD EPYC).", "PBEsol+U single point, 2 runs (12 atoms, 12 k-points, spin-polarised): 9 to 18 s each on 4 vCPUs.", "PBEsol+U search for the lowest filling of the orbitals (12 atoms, 12 k-points, spin-polarised, light settings): 13 s on 4 vCPUs (AMD EPYC 9R45).", "Together these used 20 vCPU-hours."]}}